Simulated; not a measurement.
{"formula": "CuAu8Al2", "space_group": "P-1", "property": "orbital make-up of the electronic states", "method": {"name": "r²SCAN, with Löwdin's projections of the states", "program": "our DFT code", "known_error": "In our tests on 61 crystals, our DFT code and VASP agreed within 0.05 eV on a centre and 1 point on a share nine times in ten, but another choice of orbitals often changes a share by 10 to 60% of itself, and typically moves a centre by 0.1 eV, or by 0.3 for an early metal's d and 0.7 for a metal's p."}, "notes": ["Our DFT code projects the states on free atoms' orbitals, made orthogonal by Löwdin's method, and our own script averages over energy, so counts and shares are approximate.", "A shell's centre is the mean energy of the middle 80% of its filled states, over all its element's atoms, and its marks are the means around their 10% and 90% points. Its count includes its share of the bonds, so a formally empty shell has one too.", "Energies are from the Fermi level, and states are counted down to −12 eV, or −17 for Al 3p. A shell may have gaps between its marks, so its centre is a mean and needn't be a level. Weight in a distant band can pull a mark far out, and the centre too.", "Densities of states are of both spins, and are converged to about 5%, except beside narrow peaks and in dips. Those at the Fermi level are averaged over about 0.1 eV, so beside a steep edge they take in its tail.", "These states are calculated without spin–orbit coupling, which would split Au 5d."], "caution": "Some of these results are doubtful; see the notes after them.", "values": {"filled_shells": {"Cu 3d": {"electrons_per_atom": 9.8, "centre_eV": -2.16, "lower_mark_eV": -3.9, "upper_mark_eV": -1.5}, "Au 5d": {"electrons_per_atom": 9.7, "centre_eV": -4.81, "lower_mark_eV": -6.6, "upper_mark_eV": -2.9}, "Al 3p": {"electrons_per_atom": 2.5, "centre_eV": -4.42, "lower_mark_eV": -7.7, "upper_mark_eV": -0.6}}, "states_at_the_fermi_level_per_eV_per_atom": 0.26, "mean_states_per_eV_per_atom_in_ranges_from_the_fermi_level": {"−1.5 to 0 eV": 0.35, "−0.3 to 0 eV": 0.28, "0 to 0.3 eV": 0.24, "0 to 1.5 eV": 0.23}, "shares_at_the_fermi_level_percent": {"Al 3p": 25, "Au 5d": 21, "Cu 3d": 4, "the rest": 50}, "states_at_the_fermi_level_per_eV_per_atom_of_its_element": {"Cu 3d": 0.11, "Au 5d": 0.074, "Al 3p": 0.36}}, "structure": {"cell": {"a": 4.827, "b": 5.98, "c": 7.419, "alpha": 109.3, "beta": 108.28, "gamma": 95.88}, "sites": [["Cu", "1a", 0, 0, 0], ["Au", "2i", 0.1747, 0.9552, 0.373], ["Au", "2i", 0.2175, 0.436, 0.33], ["Au", "2i", 0.2919, 0.6452, 0.0403], ["Au", "2i", 0.3707, 0.8654, 0.767], ["Al", "2i", 0.2616, 0.3753, 0.6727]], "relaxed_in": "r²SCAN", "starting_structure": "a calculated one from the Alexandria database"}, "ground_state": {"method": "r²SCAN", "program": "our DFT code", "energy_above_hull_meV_per_atom": 31, "magnetic_order": "none"}, "notes_on_the_results": {"notes": ["Within 1.5 eV of the Fermi level the density of states, per eV and atom and averaged over about 0.1 eV, is highest (0.49) at the lower end of that range. Within 1.5 eV of the Fermi level it is lowest (0.21) at +1.40 eV.", "The rest of the states lies in shells that aren't named, such as most elements' outer s, or in no orbital, as between the atoms. At the Fermi level it is so large that the named shells are a poor description. Most metals' empty p shells aren't projected on, so their neighbours' counts and shares take in part of that weight."]}, "run_times": {"this_property": ["Our DFT code, r²SCAN single point with density of states (11 atoms, 336 k-points, 1,800-point k-mesh for the density of states): 96 s on 16 vCPUs (AMD EPYC)."]}}